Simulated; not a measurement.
{"title": "Cl₂ breaking the Ge–Si back bond of (*Si)₂(*SiCl)GeCl, on Si(100)-(2×1), with one Cl on each dimer atom", "sort": "cleavage of a back bond", "process": "chemical etching, by neutral molecules or atoms in a vacuum, with no ions, light or solvent", "equation": "(*Si)₂(*SiCl)GeCl + Cl₂(g) → (*Si)(*SiCl)GeCl₂ + *SiCl", "notation": "A star marks an atom that is bound to the rest of the solid, a dot a dangling bond, and (g) one molecule or atom in the gas.", "surface": "Si(100)-(2×1), with one Cl on each dimer atom. Ge took the place of the reacting Si atom.", "molecules": ["Cl₂, chlorine"], "series": [{"series": "A molecule breaks one of a surface atom's bonds (the proton's relay: none; the surface: Si(100)-(2×1), with one Cl on each dimer atom; the site: 1; the bond: to *Si (a back bond); the atom's end groups: Cl; the atom's bonds to the solid: 3; the reacting element: Ge)", "what_changes": "the etchant", "here": "Cl₂"}, {"series": "A molecule breaks one of a surface atom's bonds (the etchant: Cl₂; the proton's relay: none; the surface: Si(100)-(2×1), with one Cl on each dimer atom; the site: 1; the atom's end groups: Cl; the atom's bonds to the solid: 3; the reacting element: Ge; the kind of bond: one to the solid)", "what_changes": "the bond", "here": "to *Si (a back bond)"}, {"series": "A molecule breaks one of a surface atom's bonds (the etchant: Cl₂; the proton's relay: none; the surface: Si(100)-(2×1), with one Cl on each dimer atom; the site: 1; the bond: to *Si (a back bond); the atom's end groups: Cl; the atom's bonds to the solid: 3)", "what_changes": "the reacting element", "here": "Ge"}, {"series": "A molecule breaks one of a surface atom's bonds (the etchant: Cl₂; the proton's relay: none; the surface: Si(100)-(2×1), with one Cl on each dimer atom; the site: 1; the atom's end groups at first: Cl; the reacting element: Ge; the kind of bond: one to the solid; the earlier steps' gas: Cl₂)", "what_changes": "the number of earlier steps on that atom, and where an atom has unlike bonds the one that breaks", "here": "0, (*Si)₂(*SiCl)GeCl, bond to *Si (a back bond)"}, {"series": "A molecule breaks one of a surface atom's bonds (the etchant: X₂; the proton's relay: none; the surface: Si(100)-(2×1), with one X on each dimer atom; the site: 1; the bond: to *Si (a back bond); the atom's end groups: X; the atom's bonds to the solid: 3; the reacting element: Ge)", "what_changes": "the halogen X", "here": "Cl"}], "method": {"slab": "The slab was cut from the bulk crystal, with 7 atomic layers and an H-capped back. The lowest 2 layers and their H are held. For this record DFT relaxed all but the 32 held atoms of the slab's 80 (GeSi₅₅H₁₆Cl₈), in a periodic cell of 10.87 by 10.87 Å at 90° (1.18 nm²) that is 27.5 Å high.", "dft": "Plane-wave PAW DFT, with a cutoff of 510 eV (around which the plane waves fade out), a 2×2 mesh of k-points shifted from Γ by 0.5 and 0.5 of a step, Gaussian smearing of 0.01 eV and a dipole correction. Each gas is one molecule in a box, at the same cutoff. Structures were converged on r²SCAN+rVV10's own forces, to 0.03 eV/Å unless a doubt says otherwise, by our optimiser, in which a learned potential only chooses the next point. Each energy is then a single point with a search for lower electronic states, magnetic ones included. The values in HSE06-D3(BJ), rev-vdW-DF2, RPBE and ωB97M-V are such single points on r²SCAN+rVV10's structures, and not those methods' own minima or saddles. RPBE has no dispersion term, so can put a state that dispersion binds, as it does a large adsorbed molecule, far too high.", "search": "Paths were searched with the potential PET-MAD (PET-MAD-S 1.6, learned from r²SCAN without spin), with D3(BJ) added. From 2 choices of reacting atoms it relaxed 102 poses with the bonds half made, tried to climb from 12 of them to saddles, and drove the bonds from 26 other starts, and found 8 paths, repeats included. One of the lowest paths was then tried in DFT. A path, or another reaction altogether, may exist. Beside those counts, a second search from 26 new starts, with another learned potential, offered DFT no further path. Paths that begin after some other reaction were refused. That was so for 10 of the first search's tries, so another reaction may come first. Products with no other broken bond were also sought from every side of the bond. A further try sought open lines along which to lead the etchant to the bond, but none looked promising in PET-MAD, so DFT followed none.", "zero_point_terms": "They are harmonic, from the vibrations of 10 atoms at and around the reacting bonds, with all the others held.", "warnings": "The optimiser's points go through the program's interface for dynamics, which can warn of a trajectory's energy whenever the search jumps to an unrelated structure. A real change of electronic state at a given structure shows against its single point, and is then listed as a doubt."}, "known_errors": ["Where 17 saddles from the same search were set against experiments, mostly for small molecules on silicon and metals, r²SCAN+rVV10's energy from the gas was off by 0.38 eV on average (70% of their mean size), and too low in 16. Against seven measured activation energies of eliminations from silanes, halodisilanes and germanes in the gas, r²SCAN+rVV10 with zero-point terms was off by 0.18 eV on average (8%), and missed our mark on the changes between like reactions (0.28 eV off, or about 100% of their mean size). On those molecules ωB97M-V (7%) and CCSD(T) (5%) met our marks. The highest step of one atom's removal didn't predict the measured activation energies of eight whole etches of Si and SiO₂, and missed our mark. Three of those, all by halogens or their atoms, had a stage for which no path to a stable product was found, and the other five were off by 0.8 eV on average (about 80%).", "In a random 44 steps with a whole barrier, a harder search from another seed moved that by a mean 0.04 eV (3%), and lowered no highest saddle by over 0.05 eV, but in two it found only a barrier 0.3 or 0.5 eV (5 or 48%) higher. Of eight with a partial or stray path, it lowered one by 1.05 eV (75% of those barriers' mean). Of 11 with no barrier, it gave a saddle in one. ", "Energies are electronic ones, extrapolated to no smearing, with no zero-point, thermal or entropy terms and no spin–orbit coupling. They hold for this slab and coverage, and the slab's size wasn't varied for this case."], "doubts": ["In this step both of the molecule's halves form new bonds. A step in which one atom is taken and the rest escapes as a radical wasn't searched, and may be easier."], "reacting_bonds": {"mechanism_searched": "The reacting Ge atom gains Cl, and the Si atom from which it parts gains Cl.", "where_the_product's_search_began": "directly", "bonds_to_form": ["Ge49–Cl81", "Si41–Cl82"], "bonds_to_break": ["Cl81–Cl82", "Ge49–Si41"]}, "outcome": "No path for this step was found, so the barrier is unknown. The search ended thus: “The search hadn't ended after 540 DFT calculations.” The product is the lowest that a separate search with the potential found, relaxed by DFT.", "values": [{"quantity": "barrier", "definition": "No path was found.", "eV": null}, {"quantity": "adsorption energy", "definition": "The energy of the adsorbed complex less that of the reactants apart. It's negative where the gas binds, before it reacts. Only places near the reacting sites were searched.", "eV": {"r²SCAN+rVV10": -0.2, "HSE06-D3(BJ)": -0.19, "rev-vdW-DF2": -0.17, "RPBE": 0.11, "ωB97M-V": -0.18}, "agreement": "The slab's 4 methods with dispersion agree on the sign, and span 0.03 eV, or 15% of r²SCAN+rVV10's value. RPBE, without dispersion, has the opposite sign to r²SCAN+rVV10.", "zero_point_term_to_add_eV": {"r²SCAN+rVV10": 0.01}}, {"quantity": "reaction energy", "definition": "The energy of the surface after the step less that of the reactants apart. It's negative where the step releases energy.", "eV": {"r²SCAN+rVV10": -1.35, "HSE06-D3(BJ)": -1.21, "rev-vdW-DF2": -1.22, "RPBE": 0.13, "ωB97M-V": -1.44}, "agreement": "The slab's 4 methods with dispersion agree on the sign, and span 0.23 eV, or 17% of r²SCAN+rVV10's value. RPBE, without dispersion, has the opposite sign to r²SCAN+rVV10.", "zero_point_term_to_add_eV": {"r²SCAN+rVV10": 0.04}}], "states": {"about": "All of these are r²SCAN+rVV10's, unless a key names another method. An atom's number is its place in the cell, and a bonded neighbour is any atom within about 1.3 times the sum of the covalent radii, which at a saddle can be a mere contact. Energies count from the surface before the step, with any arriving gas far away. Bader's charges are left out where their basins were doubtful, and on a slab with covalent bonds between like atoms, where their signs can mislead. Löwdin's are on another scale, and are too positive by the electrons that their orbitals miss, as their mean shows. A slab's gap and edges are those of the whole thin slab at its k-points, surface states and underside included, so they aren't the material's own. Those points omit Γ, so they can overstate even the slab's gap, and serve only to compare states. Where a molecule has no bound empty level, its LUMO is a state of its box. The dipole is the whole cell's, and is positive where its positive end is on top.", "in_order": [{"state": "the surface before the step", "is": "a minimum", "lengths_Å": {"Ge49–Si41": 2.4}, "bonded_neighbours_Å": {"Si41": "Si50 2.35, Si37 2.35, Si34 2.37, Ge49 2.40", "Ge49": "Cl73 2.16, Si48 2.40, Si41 2.40, Si52 2.46"}, "loewdin_charges_e": {"Si41": 0.02, "Ge49": 0.25, "mean of all atoms": 0.04}, "gap_eV": {"r²SCAN+rVV10": 1.51, "HSE06-D3(BJ)": 1.95}, "band_edges_from_the_vacuum_eV": {"r²SCAN+rVV10": {"highest_filled": -6.27, "lowest_empty": -4.77}, "HSE06-D3(BJ)": {"highest_filled": -6.61, "lowest_empty": -4.65}}, "dipole_e_Å": -0.71}, {"state": "the arriving gas", "is": "a molecule of Cl₂", "lengths_Å": {"Cl81–Cl82": 1.99}, "bonded_neighbours_Å": {"Cl81": "Cl82 1.99", "Cl82": "Cl81 1.99"}, "loewdin_charges_e": {"Cl81": 0.05, "Cl82": 0.05, "mean of all atoms": 0.05}, "homo_lumo_gap_eV": {"r²SCAN+rVV10": 3.47, "HSE06-D3(BJ)": 4.75}}, {"state": "the adsorbed complex", "is": "a minimum off the path, the lowest that was found with the gas whole, which may lie at another site", "energy_eV": -0.2, "lengths_Å": {"Cl81–Cl82": 2.0, "Cl82–Cl73": 3.17, "Cl82–Cl80": 3.53}, "bonded_neighbours_Å": {"Cl73": "Ge49 2.18", "Cl80": "Si56 2.05", "Cl81": "Cl82 2.00", "Cl82": "Cl81 2.00"}, "loewdin_charges_e": {"Cl73": -0.23, "Cl80": -0.18, "Cl81": 0.03, "Cl82": 0.05, "mean of all atoms": 0.04}, "gap_eV": {"r²SCAN+rVV10": 1.51, "HSE06-D3(BJ)": 1.95}, "dipole_e_Å": -0.76}, {"state": "the surface after the step", "is": "a minimum", "energy_eV": -1.35, "lengths_Å": {"Ge49–Cl81": 2.2, "Si41–Cl82": 2.12, "Cl81–Cl82": 3.09, "Ge49–Si41": 3.76}, "bonded_neighbours_Å": {"Si41": "Cl82 2.12, Si34 2.33, Si50 2.36, Si37 2.42", "Ge49": "Cl73 2.17, Cl81 2.20, Si52 2.38, Si48 2.57", "Cl81": "Ge49 2.20", "Cl82": "Si41 2.12"}, "loewdin_charges_e": {"Si41": 0.3, "Ge49": 0.48, "Cl81": -0.23, "Cl82": -0.18, "mean of all atoms": 0.04}, "gap_eV": {"r²SCAN+rVV10": 1.55, "HSE06-D3(BJ)": 2.01}, "band_edges_from_the_vacuum_eV": {"r²SCAN+rVV10": {"highest_filled": -6.38, "lowest_empty": -4.83}, "HSE06-D3(BJ)": {"highest_filled": -6.71, "lowest_empty": -4.7}}, "dipole_e_Å": -0.76}]}, "structures": {"about": "Positions in Å of the reacting groups and the atoms that hold them, with the vacuum along +z. The minima and saddles are r²SCAN+rVV10's. The slab is periodic in its plane, so two bonded atoms may be printed a cell apart.", "the surface before the step": "Si34 2.72 8.16 12.47; Si37 5.44 5.44 12.25; Si41 4.16 6.76 13.72; Si48 1.39 3.99 13.72; Ge49 3.23 4.92 14.94; Si50 5.95 7.66 14.94; Si52 4.97 3.18 14.95; Cl73 2.71 5.44 16.98", "the surface after the step": "Si34 2.75 8.30 12.29; Si37 5.29 5.42 12.39; Si41 4.12 7.07 13.72; Si48 1.52 3.92 13.94; Ge49 3.35 3.99 15.73; Si50 5.99 7.75 14.97; Si52 5.23 2.75 14.96; Cl73 2.63 2.88 17.44; Cl81 4.50 5.46 16.90; Cl82 2.47 6.86 15.04"}, "run_times": ["r²SCAN+rVV10 relaxation, with the learned potential PET-MAD choosing the steps, 9 runs (80 to 82 atoms): 35 to 140 s each on 16 vCPUs (AMD EPYC, AMD EPYC 9755, Intel Xeon, Intel Xeon 6975P-C).", "r²SCAN+rVV10 single point, with a search for lower electronic states, 15 runs (80 to 82 atoms): 54 to 265 s each on 16 vCPUs (AMD EPYC, AMD EPYC 9755, Intel Xeon).", "search for the step's paths with the learned potential PET-MAD and D3(BJ), 2 runs (82 atoms): 2,086 to 4,333 s each on 16 vCPUs (AMD EPYC).", "starts for a second search with the learned potential PET-MAD and D3(BJ), 2 runs (82 atoms): 260 to 263 s each on 8 vCPUs (AMD EPYC).", "searches for saddles and their ends with a learned potential, and not DFT, 2 runs (82 atoms): 37 to 169 s each on one shared H100.", "r²SCAN+rVV10 relaxation of a molecule in the DFT code, with the learned potential PET-MAD choosing the steps (2 atoms): 10 s on 8 vCPUs (AMD EPYC).", "r²SCAN+rVV10 single point of a molecule in the DFT code, with a search for lower electronic states (2 atoms): 13 s on 8 vCPUs (AMD EPYC).", "r²SCAN+rVV10 search for saddles and their ends in the DFT code, with the learned potential PET-MAD choosing the steps, 2 runs (82 atoms): 914 to 13,933 s each on 16 vCPUs (AMD EPYC, AMD EPYC 9755).", "search for the lowest product with the learned potential PET-MAD and D3(BJ) (82 atoms): 166 s on 16 vCPUs (AMD EPYC).", "rev-vdW-DF2 single point of a molecule in the DFT code, with a search for lower electronic states (2 atoms): 9 s on 8 vCPUs (AMD EPYC).", "RPBE single point of a molecule in the DFT code, with a search for lower electronic states (2 atoms): 5 s on 8 vCPUs (AMD EPYC).", "HSE06-D3(BJ) single point of a molecule in the DFT code, with a search for lower electronic states (2 atoms): 9 s on 8 vCPUs (AMD EPYC).", "ωB97M-V single point of a molecule in the DFT code, with a search for lower electronic states (2 atoms): 19 s on 8 vCPUs (AMD EPYC).", "rev-vdW-DF2 single point, with a search for lower electronic states, 3 runs (80 to 82 atoms): 56 to 74 s each on 16 vCPUs (AMD EPYC, Intel Xeon, Intel Xeon 6975P-C).", "RPBE single point, with a search for lower electronic states, 3 runs (80 to 82 atoms): 37 to 89 s each on 16 vCPUs (AMD EPYC, Intel Xeon 6975P-C).", "HSE06-D3(BJ) single point, with a search for lower electronic states (80 atoms): 14 s on one H200.", "ωB97M-V single point, with a search for lower electronic states (80 atoms): 38 s on one H200.", "HSE06-D3(BJ) single point, with a search for lower electronic states, 2 runs (82 atoms): 15 to 16 s each on one H100.", "ωB97M-V single point, with a search for lower electronic states, 2 runs (82 atoms): 36 to 37 s each on one H100.", "r²SCAN+rVV10 force constants by finite differences in the DFT code, 11 runs (80 to 82 atoms): 336 to 1,631 s each on 16 vCPUs (AMD EPYC, AMD EPYC 9755, Intel Xeon).", "r²SCAN+rVV10 force constants by finite differences in the DFT code (2 atoms): 23 s on 8 vCPUs (AMD EPYC).", "rev-vdW-DF2 single points on 3 structures in the DFT code, with a search for lower electronic states, 2 runs (82 atoms): 260 to 608 s each on 16 vCPUs (Intel Xeon).", "RPBE single points on 3 structures in the DFT code, with a search for lower electronic states, 2 runs (82 atoms): 180 to 222 s each on 16 vCPUs (AMD EPYC, Intel Xeon).", "HSE06-D3(BJ) single points on 3 structures in the DFT code, with a search for lower electronic states, 2 runs (82 atoms): 45 to 46 s each on one H100.", "search for open lines to the bond with the learned potential PET-MAD and D3(BJ) (82 atoms): 376 s on 16 vCPUs (AMD EPYC).", "search for an intact product with the learned potential PET-MAD and D3(BJ) (82 atoms): 361 s on 16 vCPUs (AMD EPYC).", "r²SCAN+rVV10 search for a direct attack in the DFT code, with the learned potential PET-MAD choosing the steps (82 atoms): 245 s on 16 vCPUs (AMD EPYC).", "single points of a molecule or a capped cluster in HSE06-D3(BJ), ωB97M-V, r²SCAN+rVV10, in a triple-zeta basis, in the DFT code, 5 runs (2 to 25 atoms): 3 to 63 s each on 8 vCPUs (AMD EPYC, AMD EPYC 9755)."]}